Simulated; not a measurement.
{"formula": "BaNi3As3", "space_group": "Pm-3n", "property": "electric field gradients and quadrupole couplings", "method": {"name": "r²SCAN", "program": "our DFT code", "known_error": "In our tests on 74 crystals, 83 quadrupole couplings of various elements lay typically 10% from the measured ones, and within 25% four times in five, though small ones can be far off."}, "notes": ["The gradients are for atoms at rest. Vzz is the tensor's principal value of largest size. A coupling is the size of eQVzz/h, for the isotope's tabulated quadrupole moment Q (Stone, IAEA, INDC(NDS)-0833, 2021).", "The gradient at Ni is less sure than the known error says. In our repeats of gradients over 0.3 × 10²¹ V/m² that passed our other checks, our DFT code's and VASP's sizes differed by over a quarter at 17 of 48 sites of Ni and 12 of 44 of Ir, against 4% of all others."], "caution": "Some of these results are doubtful; see the notes after them.", "values": {"sites": {"Ba": {"Vzz_1e21_V_per_m2": 0.0}, "Ni": {"Vzz_1e21_V_per_m2": 2.04, "asymmetry": 0.0, "isotope": "61Ni", "quadrupole_coupling_size_MHz": 8.0, "highest_NQR_line_MHz": 4.0}, "As": {"Vzz_1e21_V_per_m2": 3.63, "asymmetry": 0.0, "Vzz_axis": "along ⟨100⟩", "isotope": "75As", "quadrupole_coupling_size_MHz": 27.3, "highest_NQR_line_MHz": 13.7}}}, "structure": {"cell": {"a": 6.499}, "sites": [["Ba", "2a", 0, 0, 0], ["Ni", "6c", 0.25, 0, 0.5], ["As", "6d", 0.25, 0.5, 0]], "relaxed_in": "r²SCAN", "starting_structure": "a calculated one from the Alexandria database"}, "ground_state": {"method": "r²SCAN", "program": "our DFT code", "energy_above_hull_meV_per_atom": 65, "magnetic_order": "none"}, "notes_on_the_results": {"notes": ["Among the atoms of As, Vzz lies along 3 different directions.", "By Löwdin's projections, As's p orbital along the axis of Vzz holds 1.18 electrons, and the two across it 1.30 each on average. These counts move charge from anions to cations, so they compare only between sites with like neighbours, and to about 0.03 electron. In our tests an imbalance of under 0.2 electron followed the gradient poorly.", "At Ni, a coarser mesh of k-points may change the gradient by up to a quarter, or by 0.04 × 10²¹ V/m² where it is small."]}, "run_times": {"this_property": ["Our DFT code, r²SCAN single point with electric field gradients, 2 runs (14 atoms): 23 s (500 k-points) and 29 s (686 k-points) on 4 vCPUs (AMD EPYC).", "Our DFT code, r²SCAN single point (14 atoms, 500 k-points): 22 s on 4 vCPUs (AMD EPYC).", "Together these used 4.9 vCPU-minutes."]}}